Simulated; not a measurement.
{"formula": "Sc2Zn3Ga", "space_group": "Fmmm", "property": "relaxed structure and formation energy", "method": {"name": "r²SCAN", "program": "dft", "known_error": "On alloys and other crystals with few anions or none in our tests, it missed measured formation enthalpies by 0.05 eV per atom and volumes by 1.5% on average. Its competing phases and elements may have used any of our builds. Put on one zero, their energies agreed within 0.13 meV per atom in nine of ten, but about one magnetic run in fifty ended in another state."}, "notes": ["A learned potential took the relaxation's first steps, and DFT finished it. No distortion of lower symmetry was looked for, except any that an order of spins or orbitals brings, so the crystal may be unstable against one.", "The hull is built from a list of measured and predicted phases of these elements, in the same method. Most of those were relaxed by a learned potential and then loosely by DFT, which in a few left the potential's cell as it was.", "In our tests the cohesive energies of 22 transition metals missed by 0.4 eV per atom on average, and a compound carries its elements' errors in proportion.", "The states at the Fermi level are averaged over about 0.1 eV.", "A label such as Sc1 counts that element's sites, in the structure's order.", "The formation energy is relative to hcp Sc (ferromagnetic in r²SCAN, unlike the real metal; the moments lower that metal by about 40 meV per Sc atom), hcp Zn and α-Ga."], "caution": "Some of these results are doubtful; see the notes after them.", "structure": {"cell": {"a": 6.444, "b": 8.599, "c": 14.887}, "sites": [["Sc", "8f", 0.25, 0.25, 0.25], ["Sc", "8g", 0.2478, 0, 0], ["Zn", "8i", 0, 0, 0.1659], ["Zn", "16m", 0, 0.2495, 0.0828], ["Ga", "8i", 0, 0, 0.3339]], "relaxed_in": "r²SCAN", "before_relaxation": {"source": "a calculated one from the Alexandria database", "space_group": "Fmmm", "cell": {"a": 6.458, "b": 8.688, "c": 15.062}, "sites": [["Sc", "8f", 0.25, 0.25, 0.25], ["Sc", "8g", 0.2478, 0, 0], ["Zn", "8i", 0, 0, 0.1659], ["Zn", "16m", 0, 0.2496, 0.0828], ["Ga", "8i", 0, 0, 0.3338]]}}, "values": {"formation_energy_eV_per_atom": -0.497, "energy_above_hull_meV_per_atom": 15, "cohesive_energy_eV_per_atom": 3.05, "band_gap_eV": 0.0, "states_at_fermi_level_per_eV_per_atom": 0.51, "unenhanced_sommerfeld_coefficient_mJ_per_K2_per_mol_of_atoms": 1.21, "density_g_per_cm3": 5.73, "volume_Å3_per_atom": 17.19, "magnetic_order": "ferromagnetic", "kind_of_order_is_decided_in_this_method": false, "net_moment_μB_per_formula_unit": 0.55, "dimensions_of_bonding": 3, "is_polar": false, "nearest_neighbours_Å": {"Zn–Zn": 2.46, "Zn–Ga": 2.49, "Sc–Zn": 2.94, "Sc–Ga": 2.96}, "neighbours": {"Sc1": "4 Ga at 2.96 Å, 8 Zn (4 at 2.96 and 4 at 2.97 Å) and 2 Sc at 3.22 Å", "Sc2": "10 Zn (6 at 2.94 and 4 at 2.97 Å), 2 Ga at 2.96 Å and 2 Sc at 3.19 and 3.25 Å", "Zn1": "2 Zn at 2.48 Å, 3 Ga (1 at 2.50 and 2 at 3.22 Å) and 6 Sc (2 at 2.94 and 4 at 2.96 Å)", "Zn2": "2 Zn at 2.46 and 2.48 Å, 1 Ga at 2.49 Å and 6 Sc (2 at 2.94 and 4 at 2.97 Å)", "Ga": "5 Zn (2 at 2.49, 1 at 2.50 and 2 at 3.22 Å) and 6 Sc at 2.96 Å"}, "lowest_mixture_of_other_formulas": [{"formula": "ScZn2", "space_group": "P6/mmm", "share_of_atoms": 0.5, "formation_energy_eV_per_atom": -0.407, "structure_is_by_analogy": true}, {"formula": "ScZnGa", "space_group": "P6_3mc", "share_of_atoms": 0.5, "formation_energy_eV_per_atom": -0.617, "structure_is_from": "our own calculations"}], "energy_above_that_mixture_meV_per_atom": 15}, "notes_on_the_results": {"notes": ["Another structure of this formula, one from OQMD in space group Pmm2, lies 4 meV per atom above the crystal, which counts as a tie, and has nearly the same volume.", "The magnetic order is undecided, since the lowest states are too close to rank with confidence. DFT often gives a metal weak moments that the real one lacks, so this one's may not be real."]}, "run_times": {"relaxation_and_ground_state": ["The learned potential PET-MAD, first guess at the structure, which DFT may not use (12 atoms): 11 s on 4 vCPUs (Intel Xeon).", "r²SCAN single point, 9 runs (12 atoms): from 12 s (189 k-points, light settings) to 60 s (189 k-points, spin-polarised, light settings) on 4 vCPUs (AMD EPYC), summing to 4.7 min.", "r²SCAN single point, 18 runs: from 10 s (12 atoms, 504 k-points) to 37 s (24 atoms, 96 k-points, spin-polarised, light settings) on 16 vCPUs (AMD EPYC), summing to 6.5 min.", "r²SCAN relaxation, 3 runs (12 atoms): from 18 s (189 k-points, spin-polarised, 4 steps) to 36 s (504 k-points, spin-polarised, 4 steps) on 16 vCPUs (AMD EPYC), summing to 74 s.", "r²SCAN single point with band energies (12 atoms, 504 k-points, bands at 195 k-points, spin-polarised): 42 s on 16 vCPUs (AMD EPYC).", "Together these used 2.6 vCPU-hours."]}}